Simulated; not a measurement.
{"formula": "RbLiZrBr6", "space_group": "P-31c", "property": "effective masses", "method": {"name": "r²SCAN+rVV10 without spin–orbit coupling or phonons, as the bare bands' conductivity masses, averaged over each edge's carriers at 300 K", "program": "The DFT code and BoltzTraP2 26.3.1"}, "notes": ["A carrier's mass is the harmonic mean over directions.", "The distance to the next band is the least at one k-point, among the states within 0.1 eV of the edge.", "A density-of-states mass gives the effective density of states at 300 K, and can lie under the conductivity mass where a band isn't parabolic.", "The remaining notes are on the crystal's structure and ground state.", "The gap of a halide in r²SCAN+rVV10 is typically 25 to 35% too narrow, by our tests."], "caution": "Some of these results are doubtful; see the notes after them.", "values": {"electron_mass_mₑ": 9.8, "electron_masses_by_direction_mₑ": {"in the ab plane": 9.5, "along c": 10}, "electron_density_of_states_mass_mₑ": 7.3, "effective_density_of_conduction_states_at_300_K_per_cm3": 4.9e+20, "conduction_bottom_at": "Γ", "distance_to_the_next_conduction_band_eV": 0.0, "hole_mass_mₑ": 8.5, "hole_masses_by_direction_mₑ": {"in the ab plane": 6.2, "along c": 35}, "hole_density_of_states_mass_mₑ": 18, "effective_density_of_valence_states_at_300_K_per_cm3": 1.9e+21, "valence_top_at": "M", "distance_to_the_next_valence_band_eV": 0.0}, "structure": {"cell": {"a": 6.919, "c": 14.867}, "sites": [["Rb", "2b", 0, 0, 0], ["Li", "2c", "1/3", "2/3", 0.25], ["Zr", "2d", "2/3", "1/3", 0.25], ["Br", "12i", 0.0085, 0.3738, 0.6472]], "relaxed_in": "r²SCAN+rVV10", "starting_structure": "a calculated one from the Alexandria database"}, "ground_state": {"method": "r²SCAN+rVV10", "program": "dft", "energy_above_hull_meV_per_atom": 46, "magnetic_order": "none"}, "notes_on_the_results": {"notes": ["The valence band comes within 0.02 eV of its top at Γ too."], "on_the_method": {"known_error": "We have no test on bands as narrow as its electrons' and holes', whose masses depend strongly on the functional, and whose real carriers often hop as small polarons."}}, "run_times": {"this_property": ["r²SCAN+rVV10 single point with band energies, 5 runs (18 atoms, 32 k-points): from 5 s (bands at 17 k-points) to 37 s (bands at 121 k-points) on 16 vCPUs, summing to 1.7 min.", "BoltzTraP2, band interpolation and Boltzmann transport (18 atoms, 18 bands, 210 irreducible k-points): 5 s on 4 vCPUs (Intel Xeon).", "Together these used 28 vCPU-minutes."]}}